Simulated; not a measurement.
{"material": "amorphous Zr₂Al₂O₇", "defect": "Ag in place of Al", "method": "These results are calculated by density functional theory, in the hybrid HSE06 unless a key names another functional. The film is modelled by 6 periodic cells, with no surface, which were chosen from 8 for a low energy and a wide gap. First the learned potential PET-MAD-S 1.6 quenched them from the melt at about 60 K/ps, with springs to keep hot anions from pairing. r²SCAN then aged each by keeping whichever of over 100 local disturbances lowered it, and r²SCAN+rVV10 relaxed it to zero stress. Plain r²SCAN then relaxed its atoms once more. Each site is a random Al atom of a cell. The film only relaxes about the defect, and isn't melted or annealed with it, so an impurity that was there during growth may be bonded otherwise. Our plane-wave PAW DFT code relaxed each charge at fixed volume and spin, first in r²SCAN (500 eV) from distorted starts and from the neighbouring charges' structures, and then in HSE06 (450 eV) from the best of those, at Γ. Spin–orbit coupling and zero-point motion are left out. Charged cells have Kumagai and Oba's correction, and vertical levels that of Gake et al., both in our own code, with the film's dielectric constants from perturbation theory in r²SCAN, at Γ in one to three of its cells.", "known_error": "In our tests, mostly on vacancies, H and main-group guests in oxides and nitrides, a site's thermodynamic level in HSE06 moved by 0.05 eV in VASP at the same structures (root mean square), by 0.2 in a cell four times as large, and by 0.2 with 60% more starts, which moved a mean of six sites by 0.1. Most hardly moved, and a few by 1 eV or more. Those starts moved HSE06's vertical levels by 0.4 eV, and formation energies in both HSE06 and r²SCAN by 0.2, apart from two sites in Si₃N₄. Where we compared them, HSE06's gaps of such cells lay from about 1.5 eV under measured ones (SiO₂ and AlN) to about 1 over (Nb₂O₅), so whether a level near an edge is in a real film's gap isn't settled.", "check_against_measurements": "In HSE06, eleven vertical levels in amorphous oxides were 0.9 eV from measured absorption, photoemission and detrapping energies (root mean square), which misses our bar of 0.6, though an absorption also has the attraction that these leave out. The error in a change was 1.2 eV, against 2.1 for predicting none. HSE06's thermodynamic levels in two silicate glasses failed against redox potentials in melts: under 80% of pairs were in order, and changes were worse than predicting none. A melt compensates each charge and these cells don't, and the errors follow the defect's charge, by about 1 eV for each unit.", "definitions": "A level is the Fermi level at which two relaxed charges are equal in energy, whatever barrier lies between them. A vertical level keeps the atoms of its first charge, and has no attraction between electron and hole. Each method's edges are its own highest filled and lowest empty levels of the same cell with nothing added. They can be tail states, and they and the film's own traps can lie on the miscoordinated atoms that a fast quench leaves. U is the level at which a charge gains an electron less that at which it loses one. It is given only at sites where every carrier is on or beside the defect, and the spin on the Ag changes in both steps with no bond between anions made or broken, so its mean needn't be the difference of the mean levels. A carrier counts as spread if under about half of it lies in a sphere of 15 atoms' volume. So small a cell can't hold a shallow, hydrogen-like state. A state with no unpaired electron is spin-restricted. Each method has its own state of each charge, which is the lowest that it found, except that one with a spread carrier has to be 0.7 eV lower to count, and one with a carrier trapped elsewhere 0.5 eV. Charges that weren't tried can be lower, as the film itself can trap further carriers. A bond is any contact within 0.45 Å of the covalent radii's sum that no third atom bridges at over 80°. Formation energies have the Fermi level at the method's own valence edge, and exchange atoms with fcc Ag and fcc Al. They leave out what the glass itself gained, where undoing the defect shows a gain. If the Ag held all the change, its formal valence would be the charge plus 3. An atom's spin or share is that in its Voronoi cell.", "charges_tried": ["+1", "0", "−1", "−2"], "site": "1 of 6", "place_angstrom": [4.49, 10.68, 9.73], "bonds_of_the_Al_that_was_there_in_r2scan": "O at 1.72, O at 1.74, O at 1.75, O at 1.78 Å", "the_host_cells_atoms_by_number_of_bonds_in_r2scan": {"Al": {"4": 6, "5": 12, "6": 2}, "O": {"3": 49, "4": 20, "5": 1}, "Zr": {"5": 1, "6": 5, "7": 11, "8": 3}}, "structure_before_relaxing_made_from_the_r2scan_host": {"lattice_angstrom": [[10.687, 0.014, -0.02], [0.013, 10.925, -0.003], [-0.019, -0.003, 10.468]], "positions_angstrom": {"Al1": [6.76, 8.61, 7.38], "Al2": [6.93, 5.65, 7.02], "Al3": [1.57, 10.05, 5.78], "Al4": [-0.47, 3.11, 3.59], "Al5": [6.2, 10.56, 2.06], "Al6": [4.22, 9.47, 6.69], "Al7": [9.28, 9.75, 7.52], "Al8": [1.66, 5.19, 5.63], "Al9": [7.29, 9.53, 4.71], "Al10": [7.59, 9.87, 10.31], "Al11": [4.49, 6.7, 8.56], "Al12": [7.41, 6.09, 4.16], "Al13": [9.52, 4.32, 1.08], "Al14": [3.92, 2.64, 0.07], "Al15": [1.07, 5.98, 2.55], "Al16": [9.47, 0.79, 5.26], "Al17": [6.32, 3.26, 4.87], "Al18": [4.49, 6.58, 5.16], "Al19": [0.92, 8.93, 2.6], "O20": [3.4, 10.61, 5.44], "O21": [5.0, 8.1, 7.64], "O22": [8.96, 2.8, 2.08], "O23": [4.42, 8.3, 1.84], "O24": [9.03, 2.48, 4.87], "O25": [7.28, 6.44, 2.33], "O26": [1.85, 5.67, 0.85], "O27": [8.64, 0.37, 6.73], "O28": [8.76, 5.89, 5.44], "O29": [1.59, 9.46, 4.12], "O30": [7.3, 7.07, 8.02], "O31": [1.84, 4.18, 7.26], "O32": [-0.1, 4.56, 2.58], "O33": [3.35, 9.39, 9.82], "O34": [4.6, 3.74, 5.22], "O35": [5.9, 10.43, 0.28], "O36": [7.5, 9.87, 8.48], "O37": [0.56, 0.66, 5.73], "O38": [7.86, 1.96, 8.69], "O39": [0.34, 3.85, 5.24], "O40": [8.67, 10.65, 4.12], "O41": [4.57, 6.05, 3.49], "O42": [3.37, 0.95, -0.08], "O43": [6.15, 1.55, 5.48], "O44": [7.76, 4.23, 10.83], "O45": [3.23, 2.04, 6.56], "O46": [9.56, 6.17, 0.76], "O47": [4.72, 6.81, 10.28], "O48": [3.39, 5.73, 6.22], "O49": [5.83, 9.82, 3.61], "O50": [10.38, 10.58, 8.75], "O51": [10.85, 1.46, 3.15], "O52": [6.22, 6.38, 5.51], "O53": [2.86, 2.98, 1.46], "O54": [1.32, 1.43, 8.67], "O55": [3.83, 11.28, 2.9], "O56": [-0.14, 3.57, 10.28], "O57": [8.04, 7.96, 3.96], "O58": [2.02, 7.59, 2.29], "O59": [8.65, 0.41, 0.11], "O60": [5.28, 2.63, 3.27], "O61": [5.44, 5.22, 8.05], "O62": [10.5, 7.3, 3.24], "O63": [6.11, 9.84, 6.15], "O64": [4.06, 8.25, 5.14], "O65": [10.73, 9.19, 6.3], "O66": [0.7, 6.62, 6.08], "O67": [2.1, 5.26, 3.86], "O68": [5.67, 2.58, 10.62], "O69": [5.45, 2.52, 7.94], "O70": [8.13, 8.13, -0.07], "O71": [1.08, 8.46, 9.91], "O72": [8.28, 4.87, 8.16], "O73": [7.13, 3.94, 6.31], "O74": [0.46, 0.96, 0.63], "O75": [10.11, 9.51, 1.95], "O76": [4.85, 10.79, 8.02], "O77": [7.09, 1.13, 2.26], "O78": [2.7, 6.63, 8.82], "O79": [5.02, 4.55, 1.55], "O80": [10.09, 2.78, 7.62], "O81": [0.17, 5.92, 8.7], "O82": [8.25, 8.75, 6.21], "O83": [7.69, 9.65, 1.75], "O84": [3.33, 3.76, 9.31], "O85": [1.99, 10.05, 1.59], "O86": [2.6, 2.41, 3.89], "O87": [2.4, 9.23, 7.21], "O88": [7.17, 4.32, 3.7], "O89": [9.74, 8.08, 8.17], "Zr90": [3.94, 3.85, 7.23], "Zr91": [2.01, 1.23, 2.18], "Zr92": [6.78, 3.53, 9.09], "Zr93": [1.47, 4.69, 9.6], "Zr94": [6.59, 0.8, 7.35], "Zr95": [9.14, 0.49, 2.08], "Zr96": [9.2, 3.98, 6.33], "Zr97": [3.71, 4.08, 3.12], "Zr98": [3.67, 9.29, 3.45], "Zr99": [9.92, 1.6, 9.38], "Zr100": [9.8, 7.68, 5.22], "Zr101": [2.82, 7.72, 0.36], "Zr102": [8.96, 6.59, 9.25], "Zr103": [1.26, 2.2, 6.86], "Zr104": [5.43, 6.49, 1.69], "Zr105": [4.16, 1.43, 4.74], "Zr106": [1.51, 10.52, 9.91], "Zr107": [8.81, 7.86, 1.89], "Zr108": [6.8, 3.1, 1.9], "Zr109": [1.06, 7.73, 7.9], "Ag110": [4.49, 10.68, 9.73]}}, "gap_in_hse06_ev": 5.54, "gap_in_r2scan_ev": 4.32, "levels": [{"charges": "+1/0", "above_valence_edge_in_hse06_ev": 1.34, "below_conduction_edge_in_hse06_ev": 4.2, "above_valence_edge_in_r2scan_ev": 0.43}, {"charges": "0/−1", "above_valence_edge_in_hse06_ev": 2.25, "below_conduction_edge_in_hse06_ev": 3.29, "above_valence_edge_in_r2scan_ev": 1.4, "notes_on_hse06": ["Here the spin changes on the atoms beside the Ag, and hardly on the Ag itself."]}, {"charges": "−1/−2", "above_valence_edge_in_hse06_ev": 1.81, "below_conduction_edge_in_hse06_ev": 3.73, "above_valence_edge_in_r2scan_ev": 1.21, "notes_on_hse06": ["Here the spin changes on the atoms beside the Ag, and hardly on the Ag itself."]}, {"charges": "0/−2", "above_valence_edge_in_hse06_ev": 2.03, "below_conduction_edge_in_hse06_ev": 3.51, "above_valence_edge_in_r2scan_ev": 1.31}], "vertical_levels": [{"from_charge": "+1", "to_charge": "0", "above_valence_edge_in_hse06_ev": 2.47, "below_conduction_edge_in_hse06_ev": 3.07}, {"from_charge": "0", "to_charge": "+1", "above_valence_edge_in_hse06_ev": 0.27, "below_conduction_edge_in_hse06_ev": 5.27}, {"from_charge": "−1", "to_charge": "−2", "above_valence_edge_in_hse06_ev": 3.72, "below_conduction_edge_in_hse06_ev": 1.83}, {"from_charge": "−2", "to_charge": "−1", "above_valence_edge_in_hse06_ev": 0.82, "below_conduction_edge_in_hse06_ev": 4.72}], "states_in_hse06": [{"charge": "+1", "unpaired_electrons": 1, "carriers": "on or beside the defect", "lowest_of_the_charges_tried_at_fermi_levels": "below 1.34 eV", "formation_energy_in_r2scan_ev": 8.8, "correction_included_in_hse06_ev": 0.24, "bonds_of_the_added_Ag": "O at 2.08, O at 2.09, O at 2.09 Å", "new_bonds_between_anions": ["O33–O71 at 1.47 Å"], "atoms_with_most_spin": [{"atom": "Ag110", "spin": 0.45}, {"atom": "O35", "spin": 0.21, "from_the_added_atom_angstrom": 2.1, "bonds": "Al at 1.80, Al at 1.81, Ag at 2.09 Å"}, {"atom": "O42", "spin": 0.14, "from_the_added_atom_angstrom": 2.1, "bonds": "Al at 1.92, Ag at 2.08, Zr at 2.17, Zr at 2.34 Å"}], "other_minima": [{"uncorrected_energy_over_this_in_hse06_ev": 0.55, "unpaired_electrons": 1}, {"uncorrected_energy_over_this_in_hse06_ev": 1.02, "unpaired_electrons": 1, "carriers": "some trapped elsewhere in the film"}, {"uncorrected_energy_over_this_in_hse06_ev": 1.13, "unpaired_electrons": 3, "carriers": "some trapped elsewhere in the film"}, {"uncorrected_energy_over_this_in_hse06_ev": 1.64, "unpaired_electrons": 3, "carriers": "some trapped elsewhere in the film"}, {"uncorrected_energy_over_this_in_hse06_ev": 1.83, "unpaired_electrons": 3, "carriers": "some trapped elsewhere in the film"}], "unpaired_electrons_tried_in_either_method": [1, 3], "starts": {"HSE06": 8, "r²SCAN": 34}, "largest_force_ev_per_angstrom": 0.01, "relaxed_positions_of_atoms_that_moved_over_0.15_angstrom": {"Al1": [6.55, 8.75, 7.54], "Al3": [1.43, 10.07, 6.02], "Al4": [-0.21, 3.17, 3.81], "Al5": [6.02, 10.75, 2.11], "Al6": [3.99, 9.2, 6.55], "Al7": [9.35, 9.95, 7.91], "Al9": [7.41, 9.63, 4.41], "Al10": [7.49, 9.83, 10.44], "Al11": [4.39, 6.58, 8.53], "Al12": [7.52, 5.94, 4.22], "Al13": [9.37, 4.43, 1.09], "Al14": [3.96, 2.96, 0.29], "Al19": [0.9, 8.9, 2.81], "O20": [3.31, 10.47, 5.27], "O21": [4.93, 7.97, 7.6], "O22": [8.84, 2.66, 1.37], "O23": [4.41, 8.03, 1.83], "O25": [7.29, 6.61, 2.58], "O28": [8.91, 5.88, 5.36], "O29": [0.97, 9.03, 4.55], "O30": [7.49, 7.27, 7.77], "O32": [-0.25, 4.49, 2.6], "O33": [2.84, 9.31, 10.0], "O39": [0.47, 3.83, 5.35], "O40": [8.72, 10.81, 4.08], "O41": [4.65, 5.91, 3.43], "O42": [3.23, 1.18, 0.18], "O44": [7.47, 4.56, 10.89], "O50": [10.4, 11.1, 8.75], "O51": [10.83, 1.62, 3.08], "O53": [2.72, 3.16, 1.55], "O54": [1.29, 2.25, 9.11], "O55": [4.28, 11.28, 2.77], "O56": [-0.33, 3.83, 10.24], "O57": [8.34, 8.15, 4.15], "O62": [10.48, 7.15, 3.15], "O63": [5.13, 10.42, 7.5], "O64": [4.16, 8.16, 5.04], "O65": [10.42, 9.13, 6.63], "O70": [7.81, 8.03, 0.07], "O71": [1.45, 8.86, 9.86], "O76": [2.01, 11.11, 7.66], "O79": [4.87, 4.45, 1.44], "O82": [6.93, 9.61, 6.07], "O84": [3.47, 3.91, 9.35], "O85": [2.11, 10.17, 2.47], "O87": [2.33, 8.77, 6.98], "O89": [9.87, 8.35, 8.82], "Zr93": [1.42, 4.52, 9.46], "Zr94": [6.75, 0.77, 7.25], "Zr98": [3.82, 9.29, 3.37], "Zr99": [9.75, 1.9, 9.68], "Zr100": [10.11, 7.72, 5.09], "Zr101": [2.87, 7.43, 0.47], "Zr103": [1.25, 2.05, 7.06], "Zr104": [5.58, 6.34, 1.62], "Zr106": [1.62, 11.09, 9.6], "Zr109": [0.96, 7.65, 7.97], "Ag110": [4.58, 11.18, 9.37]}}, {"charge": "0", "unpaired_electrons": 0, "carriers": "on or beside the defect", "lowest_of_the_charges_tried_at_fermi_levels": "above 1.34 eV and below 2.03 eV", "formation_energy_in_r2scan_ev": 9.23, "bonds_of_the_added_Ag": "O at 2.12, O at 2.17, O at 2.33 Å", "new_bonds_between_anions": ["O33–O71 at 1.47 Å"], "other_minima": [{"uncorrected_energy_over_this_in_hse06_ev": 0.09, "unpaired_electrons": 0}, {"uncorrected_energy_over_this_in_hse06_ev": 0.55, "unpaired_electrons": 2}], "unpaired_electrons_tried_in_either_method": [0, 2], "starts": {"HSE06": 3, "r²SCAN": 41}, "largest_force_ev_per_angstrom": 0.026, "relaxed_positions_of_atoms_that_moved_over_0.15_angstrom": {"Al1": [6.6, 8.69, 7.51], "Al3": [1.39, 10.1, 5.99], "Al4": [-0.2, 3.15, 3.79], "Al5": [6.04, 10.77, 2.14], "Al6": [3.95, 9.27, 6.51], "Al7": [9.31, 9.97, 7.9], "Al9": [7.42, 9.62, 4.4], "Al10": [7.45, 9.82, 10.48], "Al12": [7.52, 5.98, 4.22], "Al13": [9.39, 4.41, 1.07], "Al19": [0.91, 8.92, 2.79], "O20": [3.18, 10.5, 5.18], "O22": [8.85, 2.64, 1.35], "O23": [4.32, 8.06, 1.83], "O25": [7.3, 6.61, 2.57], "O29": [0.92, 9.03, 4.53], "O30": [7.49, 7.23, 7.78], "O32": [-0.25, 4.46, 2.58], "O33": [2.82, 9.29, 9.94], "O35": [5.84, 10.31, 0.47], "O38": [7.8, 2.06, 8.8], "O39": [0.46, 3.83, 5.33], "O40": [8.74, 10.79, 4.09], "O42": [3.14, 1.09, 0.19], "O44": [7.53, 4.54, 10.86], "O50": [10.36, 11.09, 8.75], "O51": [10.85, 1.62, 3.04], "O53": [2.82, 3.15, 1.51], "O54": [1.29, 2.24, 9.08], "O55": [4.29, 11.31, 2.79], "O56": [-0.31, 3.81, 10.23], "O57": [8.32, 8.11, 4.16], "O58": [1.88, 7.57, 2.24], "O59": [8.62, 0.26, 0.14], "O62": [10.43, 7.09, 3.18], "O63": [4.96, 10.63, 7.16], "O64": [4.16, 8.21, 5.04], "O65": [10.39, 9.15, 6.63], "O70": [7.8, 8.01, 0.09], "O71": [1.42, 8.85, 9.84], "O76": [1.93, 11.11, 7.59], "O82": [6.98, 9.56, 6.07], "O83": [7.73, 9.69, 1.95], "O84": [3.46, 3.85, 9.32], "O85": [2.12, 10.16, 2.43], "O87": [2.31, 8.78, 6.94], "O89": [9.82, 8.34, 8.8], "Zr93": [1.42, 4.51, 9.44], "Zr98": [3.83, 9.35, 3.37], "Zr99": [9.72, 1.88, 9.69], "Zr100": [10.09, 7.72, 5.09], "Zr101": [2.83, 7.43, 0.45], "Zr103": [1.22, 2.06, 7.03], "Zr104": [5.56, 6.42, 1.64], "Zr106": [1.62, 11.1, 9.56], "Ag110": [4.68, 10.96, 9.28]}}, {"charge": "−1", "unpaired_electrons": 1, "carriers": "on or beside the defect", "formation_energy_in_r2scan_ev": 10.63, "correction_included_in_hse06_ev": -0.04, "bonds_of_the_added_Ag": "O at 2.11, O at 2.20, O at 2.23, O at 2.38 Å", "atoms_with_most_spin": [{"atom": "O33", "spin": 0.56, "from_the_added_atom_angstrom": 2.2, "bonds": "Zr at 2.08, Zr at 2.15, Ag at 2.23 Å"}, {"atom": "O71", "spin": 0.32, "from_the_added_atom_angstrom": 4.2, "bonds": "Zr at 2.11, Zr at 2.14, Zr at 2.24 Å"}], "other_minima": [{"uncorrected_energy_over_this_in_hse06_ev": 2.23, "unpaired_electrons": 1, "carriers": "some trapped elsewhere in the film"}], "unpaired_electrons_tried_in_either_method": [1], "starts": {"HSE06": 3, "r²SCAN": 23}, "largest_force_ev_per_angstrom": 0.024, "relaxed_positions_of_atoms_that_moved_over_0.15_angstrom": {"Al1": [6.57, 8.69, 7.52], "Al3": [1.4, 10.06, 6.0], "Al4": [-0.2, 3.15, 3.78], "Al5": [6.07, 10.76, 2.17], "Al6": [3.94, 9.23, 6.51], "Al7": [9.28, 9.94, 7.85], "Al9": [7.47, 9.57, 4.4], "Al10": [7.47, 9.82, 10.48], "Al12": [7.53, 6.0, 4.21], "Al19": [0.93, 8.9, 2.78], "O20": [3.19, 10.49, 5.2], "O22": [8.87, 2.63, 1.37], "O23": [4.34, 8.12, 1.83], "O25": [7.27, 6.59, 2.54], "O29": [0.96, 9.0, 4.52], "O30": [7.37, 7.17, 7.86], "O32": [-0.22, 4.45, 2.56], "O33": [3.19, 9.4, 9.9], "O35": [5.89, 10.35, 0.49], "O40": [8.79, 10.75, 4.11], "O42": [3.11, 1.06, 0.2], "O44": [7.56, 4.49, 10.83], "O50": [10.37, 11.01, 8.75], "O51": [10.87, 1.61, 3.05], "O53": [2.86, 3.14, 1.5], "O54": [1.27, 2.17, 9.12], "O55": [4.3, 11.3, 2.8], "O56": [-0.3, 3.79, 10.22], "O57": [8.33, 8.04, 4.13], "O58": [1.9, 7.56, 2.2], "O59": [8.65, 0.24, 0.16], "O62": [10.46, 7.07, 3.18], "O63": [5.05, 10.54, 7.14], "O64": [4.17, 8.19, 5.04], "O65": [10.43, 9.16, 6.59], "O70": [7.82, 8.02, 0.1], "O71": [1.23, 8.68, 9.86], "O76": [1.98, 11.04, 7.65], "O77": [7.18, 1.18, 2.39], "O82": [7.13, 9.45, 6.09], "O83": [7.74, 9.68, 1.98], "O85": [2.13, 10.15, 2.42], "O86": [2.71, 2.31, 3.83], "O87": [2.3, 8.73, 6.93], "O88": [7.29, 4.27, 3.61], "O89": [9.68, 8.28, 8.64], "Zr93": [1.44, 4.53, 9.46], "Zr98": [3.84, 9.35, 3.38], "Zr99": [9.79, 1.83, 9.69], "Zr100": [10.13, 7.69, 5.09], "Zr103": [1.26, 1.99, 7.12], "Zr106": [1.64, 10.87, 9.61], "Zr109": [0.93, 7.69, 8.02], "Ag110": [4.72, 10.9, 9.29]}}, {"charge": "−2", "unpaired_electrons": 0, "carriers": "on or beside the defect", "lowest_of_the_charges_tried_at_fermi_levels": "above 2.03 eV", "formation_energy_in_r2scan_ev": 11.84, "correction_included_in_hse06_ev": 0.02, "bonds_of_the_added_Ag": "O at 2.15, O at 2.22, O at 2.36, O at 2.49 Å", "unpaired_electrons_tried_in_either_method": [0, 2], "starts": {"HSE06": 1, "r²SCAN": 18}, "largest_force_ev_per_angstrom": 0.016, "relaxed_positions_of_atoms_that_moved_over_0.15_angstrom": {"Al1": [6.57, 8.72, 7.53], "Al3": [1.46, 10.01, 5.99], "Al5": [6.18, 10.7, 2.21], "Al6": [3.99, 9.16, 6.49], "Al7": [9.19, 9.82, 7.63], "Al9": [7.59, 9.49, 4.51], "Al10": [7.54, 9.9, 10.46], "Al19": [0.96, 8.85, 2.78], "O20": [3.27, 10.47, 5.25], "O21": [4.9, 7.97, 7.56], "O25": [7.27, 6.56, 2.45], "O26": [1.76, 5.58, 0.71], "O29": [1.05, 8.96, 4.51], "O31": [1.83, 4.05, 7.19], "O33": [3.27, 9.46, 10.02], "O35": [5.97, 10.39, 0.49], "O39": [0.28, 3.94, 5.12], "O40": [8.88, 10.67, 4.13], "O42": [3.08, 1.04, 0.2], "O49": [6.01, 9.73, 3.79], "O50": [10.33, 10.85, 8.67], "O53": [2.88, 3.13, 1.5], "O54": [1.25, 2.06, 9.08], "O55": [4.42, 11.25, 2.83], "O56": [-0.32, 3.64, 10.28], "O57": [8.33, 7.95, 4.02], "O58": [1.98, 7.58, 2.12], "O62": [10.54, 7.13, 3.16], "O63": [5.39, 10.27, 7.02], "O64": [4.19, 8.16, 5.01], "O65": [10.55, 9.2, 6.52], "O70": [8.01, 8.14, 0.03], "O71": [1.08, 8.56, 9.79], "O74": [0.46, 0.8, 0.7], "O76": [2.03, 10.97, 7.66], "O77": [7.23, 1.16, 2.39], "O82": [7.74, 9.04, 6.22], "O83": [7.81, 9.69, 1.95], "O85": [2.16, 10.17, 2.47], "O86": [2.76, 2.27, 3.82], "O87": [2.35, 8.67, 6.92], "O89": [9.6, 8.13, 8.32], "Zr93": [1.4, 4.5, 9.53], "Zr94": [6.73, 0.91, 7.35], "Zr98": [3.88, 9.35, 3.38], "Zr99": [9.85, 1.71, 9.5], "Zr100": [10.12, 7.71, 5.12], "Zr103": [1.33, 1.92, 7.09], "Zr106": [1.66, 10.7, 9.61], "Zr109": [0.96, 7.64, 7.99], "Ag110": [4.78, 10.88, 9.22]}}]}